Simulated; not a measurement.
{"formula": "Ba3Sn2O7", "space_group": "Cmmm", "property": "refractive index and optical absorption", "method": {"name": "r²SCAN+rVV10 by independent particles, moved to HSE06's gap, without excitons, local fields, phonons or spin–orbit coupling", "program": "dft", "known_error": "In our tests on 54 crystals with direct gaps over 1.2 eV, it missed the refractive index measured below the gap by 3% on average, while Abbe numbers were about a quarter too high, and absorption near the edge was often only half the measured."}, "notes": ["The onsets share the error of HSE06's gap. In our tests on 31 oxides and halides of Zn, Cd, Ga, In, Ge, Sn or Sb, HSE06's gap was nearly always narrower than the measured one, by 0.55 eV on average.", "The remaining notes are on the crystal's structure and ground state.", "The gap in r²SCAN+rVV10 is typically 20 to 30% too narrow, by our tests."], "caution": "The crystal's structure or ground state is in some doubt; see the notes after the results.", "values": {"refractive_index_at_long_wavelengths": 1.98, "electronic_permittivity": 3.91, "refractive_index_at_589_nm": 2.02, "refractive_index_at_589_nm_by_polarisation": {"along a": 2.01, "along b": 2.02, "along c": 2.02}, "birefringence_at_long_wavelengths": 0.008, "birefringence_at_589_nm": 0.009, "abbe_number": 33, "onset_of_direct_absorption_at_1_per_μm_eV": 3.86, "onset_above_band_gap_eV": 0.35, "onset_of_direct_absorption_at_10_per_μm_eV": 5.56, "direct_absorption_at_589_nm_per_μm": 0, "efficiency_of_an_ideal_solar_cell_0.5_μm_thick_by_direct_absorption_percent": 0.3}, "structure": {"cell": {"a": 4.158, "b": 21.885, "c": 4.052}, "sites": [["Ba", "2a", 0, 0, 0], ["Ba", "4i", 0, 0.1825, 0], ["Sn", "4j", 0, 0.4049, 0.5], ["O", "2c", 0.5, 0, 0.5], ["O", "4i", 0, 0.4058, 0], ["O", "4j", 0, 0.0937, 0.5], ["O", "4j", 0, 0.3114, 0.5]], "relaxed_in": "r²SCAN+rVV10", "starting_structure": "a calculated one from the Alexandria database"}, "ground_state": {"method": "r²SCAN+rVV10", "program": "dft", "energy_above_hull_meV_per_atom": 81, "magnetic_order": "none"}, "notes_on_the_results": {"notes": ["Every transition is moved up by 0.96 eV, which makes the least direct gap 3.66 eV, as in HSE06. The band gap in HSE06 is 3.52 eV, and without phonons nothing is absorbed between the two.", "The transition across r²SCAN+rVV10's least direct gap, at Γ, is weak: its Kane energy 2|p|²/m is 0.87 eV, as a mean over polarisations (2.6 along a, 0.00 along b and 0.00 along c). The first transition at that point whose mean Kane energy is 1 eV or more lies 0.51 eV higher.", "Some polarisation reaches 1 per μm at 3.69 eV, and at 4.06 eV all of them do, a spread of 0.36 eV. By axis, it is first reached at 3.69 eV along a, 4.06 eV along b and 3.88 eV along c.", "Up to 11 eV, the mean ε₂, smoothed, has peaks of 4.0 at 7.2 eV and 5.1 at 8.8 eV.", "The remaining notes are on the crystal's structure and ground state.", "The crystal lies 81 meV per atom above another structure of this formula, one from the Materials Project in space group I4/mmm."]}, "run_times": {"this_property": ["HSE06 single point with band energies (12 atoms, 60 k-points, bands at 3 k-points): 23 s on 16 vCPUs (AMD EPYC).", "r²SCAN+rVV10 single point with independent-particle optics, 2 runs (12 atoms, 96 k-points): 25 s (1 k-point for the optics, 36 empty bands) and 8.2 min (54 empty bands) on 4 vCPUs (AMD EPYC).", "Together these used 40 vCPU-minutes."]}}